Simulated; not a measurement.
{"formula": "MgCd3O4", "space_group": "Pmmm", "property": "point defect", "of": {"defect": "interstitial H"}, "method": {"name": "HSE06 supercell at one k-point, with the atoms held where r²SCAN left them after a search in PBEsol, and corrected for its size", "program": "VASP 6.6.1, with our DFT code for the band gap and the permittivities, and pydefect 0.10.1 for the correction", "known_error": "Hydrogen's levels were 0.09 eV from measured ones on average in eight semiconductors."}, "notes": ["Charges from +1 to −1 were calculated, in a supercell of 80 atoms whose images lie 10.3 Å apart. There, at one mean-value k-point, away from Γ, VASP relaxed eleven defect structures with PBEsol, and then, with r²SCAN, the best at each charge that the defect held. A relaxation stops, often at its first step in the second functional, once it is predicted to gain under 4 meV more in the first or 8 meV in the second, and that gain is counted. One that runs out of steps may have up to 50 meV left. The size correction (after Kumagai and Oba) uses a static permittivity of 17 to 71 by axis.", "Only its likeliest places were calculated, so a lower one may have been missed. Only the nearest neighbours are listed, so longer bonds may be left out.", "A shallow level's depth isn't the hybrid's own, since the model takes its mass and permittivity from the study in r²SCAN.", "The remaining notes are on the crystal's structure and ground state.", "The gap of an oxide of Zn, Cd, In or tetravalent Sn in r²SCAN is often half the real one."], "caution": "Some of these results are doubtful; see the notes after them.", "values": {"host_band_gap_eV": 1.29, "stable_charges": [1, 0], "transition_levels": [{"charges": "+1/0", "above_valence_band_eV": 1.29, "below_conduction_band_eV": 0.0, "kind": "shallow donor"}]}, "structure": {"cell": {"a": 3.233, "b": 4.614, "c": 6.56}, "sites": [["Mg", "1a", 0, 0, 0], ["Cd", "1c", 0, 0, 0.5], ["Cd", "2t", 0.5, 0.5, 0.2448], ["O", "1e", 0, 0.5, 0], ["O", "1g", 0, 0.5, 0.5], ["O", "2s", 0.5, 0, 0.2247]], "relaxed_in": "r²SCAN", "starting_structure": "a calculated one from the Open Quantum Materials Database"}, "ground_state": {"method": "r²SCAN", "program": "our DFT code", "energy_above_hull_meV_per_atom": 66, "magnetic_order": "none"}, "notes_on_the_results": {"notes": ["VASP then ran HSE06 on two of the defect's structures and on the perfect cell, with the atoms held. Those are the states that were stable in r²SCAN or might become so, and the hybrid hasn't tested any other charge. The valence-band top is the perfect cell's highest level, moved by r²SCAN's step from its k-point to the true top, and the gap of 1.3 eV is HSE06's by our DFT code.", "As the Fermi level rises through the gap, the defect's charge goes from +1 to 0. (+1/0) is shallow: no deeper state of its electron was found, and a hydrogen-like model with a calculated band mass of 0.19 free-electron masses binds it by under 0.01 eV. No negative state was found to be stable in the gap.", "Counting from the valence-band top, the study from r²SCAN's energies, in the same gap, has (+1/0) shallow, under 0.01 eV from the conduction-band bottom by a hydrogen-like model.", "At a charge of +1, it has 1 O at 0.96 Å.", "In HSE06 some of the charge is in a band at a charge of 0, so that state is left out.", "These further numbers aren't settled. A state at a charge of 0 isn't counted, since some of the charge is in a band. If it is counted, then by HSE06's own states, at +1 and 0, (+1/0) lies 0.77 eV inside the conduction band. The energy of so spread an electron depends on the cell. At its one k-point, the perfect crystal's lowest empty level lies 0.98 eV above the conduction-band bottom, and the electron gains up to 0.13 eV by exchange with itself.", "Another form of this crystal is 5 meV per atom lower, so this one may be unstable to a distortion that this supercell can't hold."]}, "run_times": {"this_property": ["Our DFT code, r²SCAN single point (8 atoms, 96 k-points): 7 s on 4 vCPUs (Intel Xeon).", "Our DFT code, HSE06 single point with band energies (8 atoms, 144 k-points, bands at 3 k-points): 56 s on 16 vCPUs (Intel Xeon).", "Our DFT code, r²SCAN single point with band energies (8 atoms, 250 k-points, bands at 4 k-points): 12 s on 4 vCPUs (Intel Xeon).", "Our DFT code, r²SCAN DFPT Γ-point phonons, permittivity and Born charges with their ground state (8 atoms, 360 k-points, further k-points of its own for the field's response): 77 s on 16 vCPUs (Intel Xeon).", "Our DFT code, r²SCAN DFPT Γ-point phonons with their ground state (8 atoms, 1,540 k-points): 74 s on 16 vCPUs (Intel Xeon).", "pydefect, finite-size charge corrections, 12 runs: 2 to 3 s each on 4 vCPUs (AMD EPYC), summing to 29 s.", "Its runs, timed or not, include those on the perfect crystal, and the semilocal search for the defect's structures."]}}